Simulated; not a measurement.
{"series": "interstitial H in a stack of amorphous SiO₂ on monolayer MoS₂, by its depth at interface 1, monolayer MoS₂ under amorphous SiO₂", "what_changes": "its depth, and with it the local bonds and strain, and the potential of any built-in field, which in a glass is an accident of this small cell", "about": "These values are gathered from the members' own records, and the series may have further members that aren't given here. A pair of members is compared in the methods that have both. The methods disagree on it if two put it in opposite orders, each by more than any stated margin, and it's otherwise too close to tell if one is within that margin. Signs are counted likewise. A percentage is null where the mean size is within the margin. Agreement between methods doesn't show that they're right.", "quantities": [{"quantity": "the formation energy of charge −1, in eV, with atoms exchanged with their elements and the Fermi level at the valence edge of monolayer MoS₂", "methods_and_checks": ["Plane-wave PAW DFT, with waves that fade out about a cutoff of 510 eV and end at 561, the one k-point (¼, ¼, ¼) and 0.01 eV of Gaussian smearing. The meta-GGA r²SCAN and the screened hybrid HSE06 each relaxed all the atoms, at a fixed lattice. In this stack r²SCAN has rVV10 and HSE06 has D3(BJ), and the others have no dispersion. In the model that corrects for periodic images, the sheet has its bulk crystal's permittivities over one layer's spacing, and a further 0.6 Å of vacuum, with smoothed edges, parts it from the insulator on each side. That width was fitted to the far atoms' potentials in 58 charged states of such stacks with glasses, and in five with h-BN. Each cell is a periodic stack of 200 to 350 atoms or so, and a charge's images are corrected for in a model of layered dielectrics. Each charge has the lowest form that a search found near that site with the charge kept at the defect. Where a level lies outside the stack's gap, one of its charges is only metastable, and may lie several eV over a form that gives its carrier to the bands. A layer's band edges are calculated apart, in the same functional on a k-mesh, and lined up by the potential at its inner atoms. They are the bulk material's, and lack a thin layer's confinement, though a monolayer's are those of the lone sheet. A crystal's have r²SCAN's shift from spin–orbit coupling, which nothing else has, and a glass's lie in the tails of its bands. Against 10 measured levels of dangling bonds at Si and SiC under SiO₂, HSE06 was 0.58 eV off on average (28% of the gap). That failed our check, as it did no better between like cases than predicting no change. On Si its +1/0 levels were on average 0.31 eV too low (28%), and its 0/−1 levels 0.13 eV too high (12%). On SiC those of a C adatom over a second-layer C, which may not be the measured centre, were 2.01 eV too high (62%). Against 46 measured levels of main-group defects in bulk crystals, placed in the middle of such stacks' channels, HSE06 gave a value for 43, and was 0.13 eV off on average (7% of the gap). That missed our marks, but beat predicting no change between like cases. Against 24 measured levels of transition metals placed likewise, HSE06 was 0.18 eV off on average (13% of the gap). That passed our check. Against 9 measured levels in insulators, which are less surely assigned, HSE06 gave a value for 7, and was 0.54 eV off on average (8% of the insulator's calculated gap), mostly too low. That missed our marks, but beat predicting no change between like cases. Against 36 measured valence offsets at insulators, HSE06 was 0.73 eV off on average (36% of their size), mostly too low. That missed our marks, but beat predicting no change between like cases. HSE06's isotropic hyperfine couplings were a median of 22% from 9 measured ones. That missed our marks, but beat predicting no change between like cases."], "members": [{"member": "0.5 Å into the monolayer MoS₂ from interface 1, monolayer MoS₂ under amorphous SiO₂ (started beside S10)", "note": "In HSE06's charge +1 the whole sheet has slid along the film, as only so small a cell allows. That is in its energy.", "HSE06": 3.31, "HISS": 3.38, "r²SCAN": 3.12}, {"member": "0.5 Å into the monolayer MoS₂ from interface 1, monolayer MoS₂ under amorphous SiO₂ (started beside O106)", "note": "In charge 0 the atoms ended in different forms in HSE06 and r²SCAN, so part of their difference is one of structure.", "HSE06": 3.26, "HISS": 3.34, "r²SCAN": 3.06}, {"member": "0.5 Å into the monolayer MoS₂ from interface 1, monolayer MoS₂ under amorphous SiO₂ (started beside O130)", "note": "In HSE06's charge +1 the whole sheet has slid along the film, as only so small a cell allows. That is in its energy.", "HSE06": 3.29, "HISS": 3.37, "r²SCAN": 3.17}, {"member": "1.4 Å into the amorphous SiO₂ from interface 1, monolayer MoS₂ under amorphous SiO₂ (started beside O149)", "note": "In HSE06's charge +1 the whole sheet has slid along the film, as only so small a cell allows. That is in its energy. In HSE06's charge −1 one of the stack's own H atoms has left its bond (O95–H179) to form H₂, which makes another defect. Its energy and levels include that reaction.", "HSE06": 3.01, "HISS": 3.37, "r²SCAN": 2.63}, {"member": "8.0 Å into the amorphous SiO₂ from interface 2, monolayer MoS₂ over amorphous SiO₂ (started beside O97)", "note": "Its own record counts from the other face of monolayer MoS₂, whose edge differs by -0.01 eV in HSE06.", "HSE06": 3.56, "HISS": 3.86, "r²SCAN": 3.26}], "agreement": {"margin": 0.05, "all methods": {"on_each_member's_sign": {"agree": 5, "disagree": 0}, "on_each_pair's_order": {"agree": 4, "disagree": 0, "too_close_to_tell": 6}}, "HISS against HSE06": {"on_each_member's_sign": {"agree": 5, "disagree": 0}, "on_each_pair's_order": {"agree": 4, "disagree": 0, "too_close_to_tell": 6}, "mean_difference": 0.178, "mean_absolute_difference_as_percent_of_the_mean_size": 5.4, "mean_absolute_difference_in_changes_between_members_as_percent_of_their_mean_size": 69.6}, "r²SCAN against HSE06": {"on_each_member's_sign": {"agree": 5, "disagree": 0}, "on_each_pair's_order": {"agree": 7, "disagree": 0, "too_close_to_tell": 3}, "mean_difference": -0.238, "mean_absolute_difference_as_percent_of_the_mean_size": 7.2, "mean_absolute_difference_in_changes_between_members_as_percent_of_their_mean_size": 54.8}}}, {"quantity": "the level 0/−1, in eV over the valence edge of monolayer MoS₂", "methods_and_checks": ["Plane-wave PAW DFT, with waves that fade out about a cutoff of 510 eV and end at 561, the one k-point (¼, ¼, ¼) and 0.01 eV of Gaussian smearing. The meta-GGA r²SCAN and the screened hybrid HSE06 each relaxed all the atoms, at a fixed lattice. In this stack r²SCAN has rVV10 and HSE06 has D3(BJ), and the others have no dispersion. In the model that corrects for periodic images, the sheet has its bulk crystal's permittivities over one layer's spacing, and a further 0.6 Å of vacuum, with smoothed edges, parts it from the insulator on each side. That width was fitted to the far atoms' potentials in 58 charged states of such stacks with glasses, and in five with h-BN. Each cell is a periodic stack of 200 to 350 atoms or so, and a charge's images are corrected for in a model of layered dielectrics. Each charge has the lowest form that a search found near that site with the charge kept at the defect. Where a level lies outside the stack's gap, one of its charges is only metastable, and may lie several eV over a form that gives its carrier to the bands. A layer's band edges are calculated apart, in the same functional on a k-mesh, and lined up by the potential at its inner atoms. They are the bulk material's, and lack a thin layer's confinement, though a monolayer's are those of the lone sheet. A crystal's have r²SCAN's shift from spin–orbit coupling, which nothing else has, and a glass's lie in the tails of its bands. Against 10 measured levels of dangling bonds at Si and SiC under SiO₂, HSE06 was 0.58 eV off on average (28% of the gap). That failed our check, as it did no better between like cases than predicting no change. On Si its +1/0 levels were on average 0.31 eV too low (28%), and its 0/−1 levels 0.13 eV too high (12%). On SiC those of a C adatom over a second-layer C, which may not be the measured centre, were 2.01 eV too high (62%). Against 46 measured levels of main-group defects in bulk crystals, placed in the middle of such stacks' channels, HSE06 gave a value for 43, and was 0.13 eV off on average (7% of the gap). That missed our marks, but beat predicting no change between like cases. Against 24 measured levels of transition metals placed likewise, HSE06 was 0.18 eV off on average (13% of the gap). That passed our check. Against 9 measured levels in insulators, which are less surely assigned, HSE06 gave a value for 7, and was 0.54 eV off on average (8% of the insulator's calculated gap), mostly too low. That missed our marks, but beat predicting no change between like cases. Against 36 measured valence offsets at insulators, HSE06 was 0.73 eV off on average (36% of their size), mostly too low. That missed our marks, but beat predicting no change between like cases. HSE06's isotropic hyperfine couplings were a median of 22% from 9 measured ones. That missed our marks, but beat predicting no change between like cases."], "members": [{"member": "in charge 0, 0.4 Å into the monolayer MoS₂ from interface 1, monolayer MoS₂ under amorphous SiO₂; in charge −1, 0.5 Å into the monolayer MoS₂ from interface 1, monolayer MoS₂ under amorphous SiO₂ (started beside O106)", "note": "In charge 0 the atoms ended in different forms in HSE06 and r²SCAN, so part of their difference is one of structure.", "HSE06": 1.77, "HISS": 1.88, "TASK": 1.61, "r²SCAN": 1.53}, {"member": "in charge 0, 0.4 Å into the monolayer MoS₂ from interface 1, monolayer MoS₂ under amorphous SiO₂; in charge −1, 0.5 Å into the monolayer MoS₂ from interface 1, monolayer MoS₂ under amorphous SiO₂ (started beside S10)", "note": "In HSE06's charge +1 the whole sheet has slid along the film, as only so small a cell allows. That is in its energy.", "HSE06": 1.88, "HISS": 1.96, "TASK": 1.68, "r²SCAN": 1.61}, {"member": "in charge 0, 0.4 Å into the monolayer MoS₂ from interface 1, monolayer MoS₂ under amorphous SiO₂; in charge −1, 0.5 Å into the monolayer MoS₂ from interface 1, monolayer MoS₂ under amorphous SiO₂ (started beside O130)", "note": "In HSE06 these two charges are never the lowest together. In HSE06's charge +1 the whole sheet has slid along the film, as only so small a cell allows. That is in its energy.", "HSE06": 1.8, "HISS": 1.89, "TASK": 1.66, "r²SCAN": 1.59}, {"member": "in charge 0, 0.4 Å into the monolayer MoS₂ from interface 1, monolayer MoS₂ under amorphous SiO₂; in charge −1, 1.4 Å into the amorphous SiO₂ from interface 1, monolayer MoS₂ under amorphous SiO₂ (started beside O149)", "note": "In HSE06 these two charges are never the lowest together. In HSE06's charge +1 the whole sheet has slid along the film, as only so small a cell allows. That is in its energy. In HSE06's charge −1 one of the stack's own H atoms has left its bond (O95–H179) to form H₂, which makes another defect. Its energy and levels include that reaction.", "HSE06": 1.5, "HISS": 1.87, "TASK": 0.67, "r²SCAN": 1.04}, {"member": "in charge 0, 7.7 Å into the amorphous SiO₂ from interface 2, monolayer MoS₂ over amorphous SiO₂; in charge −1, 8.0 Å into the amorphous SiO₂ from interface 2, monolayer MoS₂ over amorphous SiO₂ (started beside O97)", "note": "In HSE06 these two charges are never the lowest together. Its own record counts from the other face of monolayer MoS₂, whose edge differs by -0.01 eV in HSE06.", "HSE06": 1.37, "HISS": 1.56, "TASK": 1.2, "r²SCAN": 1.07}], "agreement": {"margin": 0.05, "HISS against HSE06": {"on_each_member's_sign": {"agree": 5, "disagree": 0}, "on_each_pair's_order": {"agree": 7, "disagree": 0, "too_close_to_tell": 3}, "mean_difference": 0.168, "mean_absolute_difference_as_percent_of_the_mean_size": 10.1, "mean_absolute_difference_in_changes_between_members_as_percent_of_their_mean_size": 51.5}, "TASK against HSE06": {"on_each_member's_sign": {"agree": 5, "disagree": 0}, "on_each_pair's_order": {"agree": 7, "disagree": 1, "too_close_to_tell": 2}, "mean_difference": -0.3, "mean_absolute_difference_as_percent_of_the_mean_size": 18.0, "mean_absolute_difference_in_changes_between_members_as_percent_of_their_mean_size": 107.6}, "r²SCAN against HSE06": {"on_each_member's_sign": {"agree": 5, "disagree": 0}, "on_each_pair's_order": {"agree": 7, "disagree": 0, "too_close_to_tell": 3}, "mean_difference": -0.296, "mean_absolute_difference_as_percent_of_the_mean_size": 17.8, "mean_absolute_difference_in_changes_between_members_as_percent_of_their_mean_size": 42.4}}}, {"quantity": "the formation energy of charge 0, in eV, with atoms exchanged with their elements", "methods_and_checks": ["Plane-wave PAW DFT, with waves that fade out about a cutoff of 510 eV and end at 561, the one k-point (¼, ¼, ¼) and 0.01 eV of Gaussian smearing. The meta-GGA r²SCAN and the screened hybrid HSE06 each relaxed all the atoms, at a fixed lattice. In this stack r²SCAN has rVV10 and HSE06 has D3(BJ), and the others have no dispersion. In the model that corrects for periodic images, the sheet has its bulk crystal's permittivities over one layer's spacing, and a further 0.6 Å of vacuum, with smoothed edges, parts it from the insulator on each side. That width was fitted to the far atoms' potentials in 58 charged states of such stacks with glasses, and in five with h-BN. Each cell is a periodic stack of 200 to 350 atoms or so, and a charge's images are corrected for in a model of layered dielectrics. Each charge has the lowest form that a search found near that site with the charge kept at the defect. Where a level lies outside the stack's gap, one of its charges is only metastable, and may lie several eV over a form that gives its carrier to the bands. A layer's band edges are calculated apart, in the same functional on a k-mesh, and lined up by the potential at its inner atoms. They are the bulk material's, and lack a thin layer's confinement, though a monolayer's are those of the lone sheet. A crystal's have r²SCAN's shift from spin–orbit coupling, which nothing else has, and a glass's lie in the tails of its bands. Against 10 measured levels of dangling bonds at Si and SiC under SiO₂, HSE06 was 0.58 eV off on average (28% of the gap). That failed our check, as it did no better between like cases than predicting no change. On Si its +1/0 levels were on average 0.31 eV too low (28%), and its 0/−1 levels 0.13 eV too high (12%). On SiC those of a C adatom over a second-layer C, which may not be the measured centre, were 2.01 eV too high (62%). Against 46 measured levels of main-group defects in bulk crystals, placed in the middle of such stacks' channels, HSE06 gave a value for 43, and was 0.13 eV off on average (7% of the gap). That missed our marks, but beat predicting no change between like cases. Against 24 measured levels of transition metals placed likewise, HSE06 was 0.18 eV off on average (13% of the gap). That passed our check. Against 9 measured levels in insulators, which are less surely assigned, HSE06 gave a value for 7, and was 0.54 eV off on average (8% of the insulator's calculated gap), mostly too low. That missed our marks, but beat predicting no change between like cases. Against 36 measured valence offsets at insulators, HSE06 was 0.73 eV off on average (36% of their size), mostly too low. That missed our marks, but beat predicting no change between like cases. HSE06's isotropic hyperfine couplings were a median of 22% from 9 measured ones. That missed our marks, but beat predicting no change between like cases."], "members": [{"member": "0.4 Å into the monolayer MoS₂ from interface 1, monolayer MoS₂ under amorphous SiO₂ (started beside O106)", "note": "In charge 0 the atoms ended in different forms in HSE06 and r²SCAN, so part of their difference is one of structure.", "HSE06": 1.49, "HISS": 1.46, "r²SCAN": 1.53}, {"member": "0.4 Å into the monolayer MoS₂ from interface 1, monolayer MoS₂ under amorphous SiO₂ (started beside S10)", "note": "In HSE06's charge +1 the whole sheet has slid along the film, as only so small a cell allows. That is in its energy.", "HSE06": 1.43, "HISS": 1.42, "r²SCAN": 1.51}, {"member": "0.4 Å into the monolayer MoS₂ from interface 1, monolayer MoS₂ under amorphous SiO₂ (started beside O130)", "note": "In HSE06's charge +1 the whole sheet has slid along the film, as only so small a cell allows. That is in its energy.", "HSE06": 1.49, "HISS": 1.48, "r²SCAN": 1.57}, {"member": "0.4 Å into the monolayer MoS₂ from interface 1, monolayer MoS₂ under amorphous SiO₂ (started beside O149)", "note": "In HSE06's charge +1 the whole sheet has slid along the film, as only so small a cell allows. That is in its energy. In HSE06's charge −1 one of the stack's own H atoms has left its bond (O95–H179) to form H₂, which makes another defect. Its energy and levels include that reaction.", "HSE06": 1.51, "HISS": 1.51, "r²SCAN": 1.58}, {"member": "7.7 Å into the amorphous SiO₂ from interface 2, monolayer MoS₂ over amorphous SiO₂ (started beside O97)", "note": "Its own record counts from the other face of monolayer MoS₂, whose edge differs by -0.01 eV in HSE06.", "HSE06": 2.19, "HISS": 2.3, "r²SCAN": 2.18}], "agreement": {"margin": 0.05, "all methods": {"on_each_member's_sign": {"agree": 5, "disagree": 0}, "on_each_pair's_order": {"agree": 6, "disagree": 0, "too_close_to_tell": 4}}, "HISS against HSE06": {"on_each_member's_sign": {"agree": 5, "disagree": 0}, "on_each_pair's_order": {"agree": 6, "disagree": 0, "too_close_to_tell": 4}, "mean_difference": 0.012, "mean_absolute_difference_as_percent_of_the_mean_size": 2.0, "mean_absolute_difference_in_changes_between_members_as_percent_of_their_mean_size": 18.8}, "r²SCAN against HSE06": {"on_each_member's_sign": {"agree": 5, "disagree": 0}, "on_each_pair's_order": {"agree": 6, "disagree": 0, "too_close_to_tell": 4}, "mean_difference": 0.052, "mean_absolute_difference_as_percent_of_the_mean_size": 3.5, "mean_absolute_difference_in_changes_between_members_as_percent_of_their_mean_size": 14.3}}}, {"quantity": "the level +1/−1, in eV over the valence edge of monolayer MoS₂", "methods_and_checks": ["Plane-wave PAW DFT, with waves that fade out about a cutoff of 510 eV and end at 561, the one k-point (¼, ¼, ¼) and 0.01 eV of Gaussian smearing. The meta-GGA r²SCAN and the screened hybrid HSE06 each relaxed all the atoms, at a fixed lattice. In this stack r²SCAN has rVV10 and HSE06 has D3(BJ), and the others have no dispersion. In the model that corrects for periodic images, the sheet has its bulk crystal's permittivities over one layer's spacing, and a further 0.6 Å of vacuum, with smoothed edges, parts it from the insulator on each side. That width was fitted to the far atoms' potentials in 58 charged states of such stacks with glasses, and in five with h-BN. Each cell is a periodic stack of 200 to 350 atoms or so, and a charge's images are corrected for in a model of layered dielectrics. Each charge has the lowest form that a search found near that site with the charge kept at the defect. Where a level lies outside the stack's gap, one of its charges is only metastable, and may lie several eV over a form that gives its carrier to the bands. A layer's band edges are calculated apart, in the same functional on a k-mesh, and lined up by the potential at its inner atoms. They are the bulk material's, and lack a thin layer's confinement, though a monolayer's are those of the lone sheet. A crystal's have r²SCAN's shift from spin–orbit coupling, which nothing else has, and a glass's lie in the tails of its bands. Against 10 measured levels of dangling bonds at Si and SiC under SiO₂, HSE06 was 0.58 eV off on average (28% of the gap). That failed our check, as it did no better between like cases than predicting no change. On Si its +1/0 levels were on average 0.31 eV too low (28%), and its 0/−1 levels 0.13 eV too high (12%). On SiC those of a C adatom over a second-layer C, which may not be the measured centre, were 2.01 eV too high (62%). Against 46 measured levels of main-group defects in bulk crystals, placed in the middle of such stacks' channels, HSE06 gave a value for 43, and was 0.13 eV off on average (7% of the gap). That missed our marks, but beat predicting no change between like cases. Against 24 measured levels of transition metals placed likewise, HSE06 was 0.18 eV off on average (13% of the gap). That passed our check. Against 9 measured levels in insulators, which are less surely assigned, HSE06 gave a value for 7, and was 0.54 eV off on average (8% of the insulator's calculated gap), mostly too low. That missed our marks, but beat predicting no change between like cases. Against 36 measured valence offsets at insulators, HSE06 was 0.73 eV off on average (36% of their size), mostly too low. That missed our marks, but beat predicting no change between like cases. HSE06's isotropic hyperfine couplings were a median of 22% from 9 measured ones. That missed our marks, but beat predicting no change between like cases."], "members": [{"member": "in charge +1, 0.8 Å into the amorphous SiO₂ from interface 1, monolayer MoS₂ under amorphous SiO₂; in charge −1, 0.5 Å into the monolayer MoS₂ from interface 1, monolayer MoS₂ under amorphous SiO₂ (started beside O130)", "note": "In HSE06's charge +1 the whole sheet has slid along the film, as only so small a cell allows. That is in its energy.", "HSE06": 1.81, "HISS": 1.82, "TASK": 1.49, "r²SCAN": 1.57}, {"member": "in charge +1, 0.8 Å into the amorphous SiO₂ from interface 1, monolayer MoS₂ under amorphous SiO₂; in charge −1, 1.4 Å into the amorphous SiO₂ from interface 1, monolayer MoS₂ under amorphous SiO₂ (started beside O149)", "note": "In HSE06's charge +1 the whole sheet has slid along the film, as only so small a cell allows. That is in its energy. In HSE06's charge −1 one of the stack's own H atoms has left its bond (O95–H179) to form H₂, which makes another defect. Its energy and levels include that reaction.", "HSE06": 1.66, "HISS": 1.82, "TASK": 1.03, "r²SCAN": 1.3}, {"member": "in charge +1, 8.0 Å into the amorphous SiO₂ from interface 2, monolayer MoS₂ over amorphous SiO₂; in charge −1, 8.0 Å into the amorphous SiO₂ from interface 2, monolayer MoS₂ over amorphous SiO₂ (started beside O97)", "note": "Its own record counts from the other face of monolayer MoS₂, whose edge differs by -0.01 eV in HSE06.", "HSE06": 2.03, "HISS": 2.19, "TASK": 1.73, "r²SCAN": 1.71}], "agreement": {"margin": 0.05, "HISS against HSE06": {"on_each_member's_sign": {"agree": 3, "disagree": 0}, "on_each_pair's_order": {"agree": 2, "disagree": 0, "too_close_to_tell": 1}, "mean_difference": 0.11, "mean_absolute_difference_as_percent_of_the_mean_size": 6.0, "mean_absolute_difference_in_changes_between_members_as_percent_of_their_mean_size": 40.5}, "TASK against HSE06": {"on_each_member's_sign": {"agree": 3, "disagree": 0}, "on_each_pair's_order": {"agree": 3, "disagree": 0}, "mean_difference": -0.417, "mean_absolute_difference_as_percent_of_the_mean_size": 22.7, "mean_absolute_difference_in_changes_between_members_as_percent_of_their_mean_size": 89.2}, "r²SCAN against HSE06": {"on_each_member's_sign": {"agree": 3, "disagree": 0}, "on_each_pair's_order": {"agree": 3, "disagree": 0}, "mean_difference": -0.307, "mean_absolute_difference_as_percent_of_the_mean_size": 16.7, "mean_absolute_difference_in_changes_between_members_as_percent_of_their_mean_size": 32.4}}}, {"quantity": "the level +1/0, in eV over the valence edge of monolayer MoS₂", "methods_and_checks": ["Plane-wave PAW DFT, with waves that fade out about a cutoff of 510 eV and end at 561, the one k-point (¼, ¼, ¼) and 0.01 eV of Gaussian smearing. The meta-GGA r²SCAN and the screened hybrid HSE06 each relaxed all the atoms, at a fixed lattice. In this stack r²SCAN has rVV10 and HSE06 has D3(BJ), and the others have no dispersion. In the model that corrects for periodic images, the sheet has its bulk crystal's permittivities over one layer's spacing, and a further 0.6 Å of vacuum, with smoothed edges, parts it from the insulator on each side. That width was fitted to the far atoms' potentials in 58 charged states of such stacks with glasses, and in five with h-BN. Each cell is a periodic stack of 200 to 350 atoms or so, and a charge's images are corrected for in a model of layered dielectrics. Each charge has the lowest form that a search found near that site with the charge kept at the defect. Where a level lies outside the stack's gap, one of its charges is only metastable, and may lie several eV over a form that gives its carrier to the bands. A layer's band edges are calculated apart, in the same functional on a k-mesh, and lined up by the potential at its inner atoms. They are the bulk material's, and lack a thin layer's confinement, though a monolayer's are those of the lone sheet. A crystal's have r²SCAN's shift from spin–orbit coupling, which nothing else has, and a glass's lie in the tails of its bands. Against 10 measured levels of dangling bonds at Si and SiC under SiO₂, HSE06 was 0.58 eV off on average (28% of the gap). That failed our check, as it did no better between like cases than predicting no change. On Si its +1/0 levels were on average 0.31 eV too low (28%), and its 0/−1 levels 0.13 eV too high (12%). On SiC those of a C adatom over a second-layer C, which may not be the measured centre, were 2.01 eV too high (62%). Against 46 measured levels of main-group defects in bulk crystals, placed in the middle of such stacks' channels, HSE06 gave a value for 43, and was 0.13 eV off on average (7% of the gap). That missed our marks, but beat predicting no change between like cases. Against 24 measured levels of transition metals placed likewise, HSE06 was 0.18 eV off on average (13% of the gap). That passed our check. Against 9 measured levels in insulators, which are less surely assigned, HSE06 gave a value for 7, and was 0.54 eV off on average (8% of the insulator's calculated gap), mostly too low. That missed our marks, but beat predicting no change between like cases. Against 36 measured valence offsets at insulators, HSE06 was 0.73 eV off on average (36% of their size), mostly too low. That missed our marks, but beat predicting no change between like cases. HSE06's isotropic hyperfine couplings were a median of 22% from 9 measured ones. That missed our marks, but beat predicting no change between like cases."], "members": [{"member": "in charge +1, 0.8 Å into the amorphous SiO₂ from interface 1, monolayer MoS₂ under amorphous SiO₂; in charge 0, 0.4 Å into the monolayer MoS₂ from interface 1, monolayer MoS₂ under amorphous SiO₂ (started beside S10)", "note": "In HSE06's charge +1 the whole sheet has slid along the film, as only so small a cell allows. That is in its energy.", "HSE06": 1.75, "HISS": 1.68, "TASK": 1.31, "r²SCAN": 1.49}, {"member": "in charge +1, 0.8 Å into the amorphous SiO₂ from interface 1, monolayer MoS₂ under amorphous SiO₂; in charge 0, 0.4 Å into the monolayer MoS₂ from interface 1, monolayer MoS₂ under amorphous SiO₂ (started beside O149)", "note": "In HSE06 these two charges are never the lowest together. In HSE06's charge +1 the whole sheet has slid along the film, as only so small a cell allows. That is in its energy. In HSE06's charge −1 one of the stack's own H atoms has left its bond (O95–H179) to form H₂, which makes another defect. Its energy and levels include that reaction.", "HSE06": 1.82, "HISS": 1.77, "TASK": 1.38, "r²SCAN": 1.57}, {"member": "in charge +1, 0.8 Å into the amorphous SiO₂ from interface 1, monolayer MoS₂ under amorphous SiO₂; in charge 0, 0.4 Å into the monolayer MoS₂ from interface 1, monolayer MoS₂ under amorphous SiO₂ (started beside O130)", "note": "In HSE06 these two charges are never the lowest together. In HSE06's charge +1 the whole sheet has slid along the film, as only so small a cell allows. That is in its energy.", "HSE06": 1.81, "HISS": 1.74, "TASK": 1.32, "r²SCAN": 1.55}, {"member": "in charge +1, 2.6 Å into the amorphous SiO₂ from interface 1, monolayer MoS₂ under amorphous SiO₂; in charge 0, 0.4 Å into the monolayer MoS₂ from interface 1, monolayer MoS₂ under amorphous SiO₂ (started beside O106)", "note": "In charge 0 the atoms ended in different forms in HSE06 and r²SCAN, so part of their difference is one of structure.", "HSE06": 1.55, "HISS": 1.56, "TASK": 1.36}, {"member": "in charge +1, 8.0 Å into the amorphous SiO₂ from interface 2, monolayer MoS₂ over amorphous SiO₂; in charge 0, 7.7 Å into the amorphous SiO₂ from interface 2, monolayer MoS₂ over amorphous SiO₂ (started beside O97)", "note": "In HSE06 these two charges are never the lowest together. Its own record counts from the other face of monolayer MoS₂, whose edge differs by -0.01 eV in HSE06.", "HSE06": 2.69, "HISS": 2.82, "TASK": 2.25, "r²SCAN": 2.35}]}, {"quantity": "the formation energy of charge +1, in eV, with atoms exchanged with their elements and the Fermi level at the valence edge of monolayer MoS₂", "methods_and_checks": ["Plane-wave PAW DFT, with waves that fade out about a cutoff of 510 eV and end at 561, the one k-point (¼, ¼, ¼) and 0.01 eV of Gaussian smearing. The meta-GGA r²SCAN and the screened hybrid HSE06 each relaxed all the atoms, at a fixed lattice. In this stack r²SCAN has rVV10 and HSE06 has D3(BJ), and the others have no dispersion. In the model that corrects for periodic images, the sheet has its bulk crystal's permittivities over one layer's spacing, and a further 0.6 Å of vacuum, with smoothed edges, parts it from the insulator on each side. That width was fitted to the far atoms' potentials in 58 charged states of such stacks with glasses, and in five with h-BN. Each cell is a periodic stack of 200 to 350 atoms or so, and a charge's images are corrected for in a model of layered dielectrics. Each charge has the lowest form that a search found near that site with the charge kept at the defect. Where a level lies outside the stack's gap, one of its charges is only metastable, and may lie several eV over a form that gives its carrier to the bands. A layer's band edges are calculated apart, in the same functional on a k-mesh, and lined up by the potential at its inner atoms. They are the bulk material's, and lack a thin layer's confinement, though a monolayer's are those of the lone sheet. A crystal's have r²SCAN's shift from spin–orbit coupling, which nothing else has, and a glass's lie in the tails of its bands. Against 10 measured levels of dangling bonds at Si and SiC under SiO₂, HSE06 was 0.58 eV off on average (28% of the gap). That failed our check, as it did no better between like cases than predicting no change. On Si its +1/0 levels were on average 0.31 eV too low (28%), and its 0/−1 levels 0.13 eV too high (12%). On SiC those of a C adatom over a second-layer C, which may not be the measured centre, were 2.01 eV too high (62%). Against 46 measured levels of main-group defects in bulk crystals, placed in the middle of such stacks' channels, HSE06 gave a value for 43, and was 0.13 eV off on average (7% of the gap). That missed our marks, but beat predicting no change between like cases. Against 24 measured levels of transition metals placed likewise, HSE06 was 0.18 eV off on average (13% of the gap). That passed our check. Against 9 measured levels in insulators, which are less surely assigned, HSE06 gave a value for 7, and was 0.54 eV off on average (8% of the insulator's calculated gap), mostly too low. That missed our marks, but beat predicting no change between like cases. Against 36 measured valence offsets at insulators, HSE06 was 0.73 eV off on average (36% of their size), mostly too low. That missed our marks, but beat predicting no change between like cases. HSE06's isotropic hyperfine couplings were a median of 22% from 9 measured ones. That missed our marks, but beat predicting no change between like cases."], "members": [{"member": "0.8 Å into the amorphous SiO₂ from interface 1, monolayer MoS₂ under amorphous SiO₂ (started beside O149)", "note": "In HSE06's charge +1 the whole sheet has slid along the film, as only so small a cell allows. That is in its energy. In HSE06's charge −1 one of the stack's own H atoms has left its bond (O95–H179) to form H₂, which makes another defect. Its energy and levels include that reaction.", "HSE06": -0.32, "HISS": -0.26, "r²SCAN": 0.02}, {"member": "0.8 Å into the amorphous SiO₂ from interface 1, monolayer MoS₂ under amorphous SiO₂ (started beside S10)", "note": "In HSE06's charge +1 the whole sheet has slid along the film, as only so small a cell allows. That is in its energy.", "HSE06": -0.32, "HISS": -0.26, "r²SCAN": 0.02}, {"member": "0.8 Å into the amorphous SiO₂ from interface 1, monolayer MoS₂ under amorphous SiO₂ (started beside O130)", "note": "In HSE06's charge +1 the whole sheet has slid along the film, as only so small a cell allows. That is in its energy.", "HSE06": -0.32, "HISS": -0.26, "r²SCAN": 0.02}, {"member": "2.6 Å into the amorphous SiO₂ from interface 1, monolayer MoS₂ under amorphous SiO₂ (started beside O106)", "note": "In charge 0 the atoms ended in different forms in HSE06 and r²SCAN, so part of their difference is one of structure.", "HSE06": -0.06, "HISS": -0.09}, {"member": "8.0 Å into the amorphous SiO₂ from interface 2, monolayer MoS₂ over amorphous SiO₂ (started beside O97)", "note": "Its own record counts from the other face of monolayer MoS₂, whose edge differs by -0.01 eV in HSE06.", "HSE06": -0.5, "HISS": -0.52, "r²SCAN": -0.16}]}]}